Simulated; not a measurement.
{"formula": "Ra4CaS5", "space_group": "R-3m", "property": "spin–orbit splittings at the band edges", "method": {"name": "r²SCAN with spin–orbit coupling", "program": "dft", "known_error": "In our tests on 11 semiconductors with no atom heavier than tellurium, r²SCAN's split-off energies were typically 5% under the measured ones (in Carrier and Wei, arXiv:cond-mat/0403409), while its gaps are usually too narrow, and its spin splittings have had only one test against measurement (Sakano et al., arXiv:1205.3005)."}, "notes": ["The bands, and so the gap, were made self-consistent with spin–orbit coupling, with no atom moved.", "The crystal has an inversion, which with time reversal keeps every level twofold, so no band's spins are split.", "Coordinates of k are in the reciprocal axes of the conventional cell.", "The remaining notes are on the crystal's structure and ground state.", "Nearly all the compounds of Ra from which the hull is built are copies of like elements' compounds, so a missing competing phase is likelier than usual.", "The gap in r²SCAN+rVV10 is typically 20 to 30% too narrow, by our tests."], "structure": {"cell": {"a": 4.517, "c": 55.854}, "sites": [["Ra", "6c", 0, 0, 0.2017], ["Ra", "6c", 0, 0, 0.3949], ["Ca", "3a", 0, 0, 0], ["S", "3b", 0, 0, 0.5], ["S", "6c", 0, 0, 0.0966], ["S", "6c", 0, 0, 0.3068]], "relaxed_in": "r²SCAN+rVV10", "starting_structure": "a guess, made by putting other elements into another crystal's structure, with its cell estimated from like compounds, by learned potentials and a fit to DFT's volumes"}, "values": {"r²SCAN_gap_without_the_coupling_eV": 2.61, "r²SCAN_gap_with_the_coupling_eV": 2.57, "valence_top_at": "Γ", "conduction_bottom_at": "zone-boundary point k = (0, 0.5, 1)", "valence_split_off_energy_eV": 0.21, "valence_spin_splitting_meV": 0, "valence_spin_splitting_coefficient_α_eV_Å": 0, "conduction_spin_splitting_meV": 0, "conduction_spin_splitting_coefficient_α_eV_Å": 0}, "ground_state": {"method": "r²SCAN+rVV10", "program": "dft", "energy_above_hull_meV_per_atom": 51, "magnetic_order": "none"}, "notes_on_the_results": {"notes": ["Without the coupling, the valence edge at Γ has three levels within 111 meV. With it, the second pair of levels there lies 92 meV lower than the first, and the third 273 meV lower. That fits one threefold level which the crystal field has split, with a split-off energy of 211 meV, though the levels' orbitals weren't examined.", "Without the coupling, the conduction edge isn't a threefold level that lies clear of the other bands, so it gets no split-off energy."]}, "run_times": {"this_property": ["r²SCAN single point, 2 runs (10 atoms): 11 s (25 k-points) and 23 s (128 k-points) on 4 vCPUs (Intel Xeon).", "r²SCAN single point with band energies, 2 runs (10 atoms, 25 k-points): 15 s (bands at 9 k-points) and 22 s (bands at 35 k-points) on 4 vCPUs (Intel Xeon).", "r²SCAN+SOC single point with band energies (10 atoms, 25 k-points, with a search for the band edges over many further k-points): 3.7 min on 16 vCPUs (Intel Xeon).", "Together these used 64 vCPU-minutes."]}}